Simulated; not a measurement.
{"formula": "ScMgPd2Al2", "space_group": "P-3m1", "property": "Bader charges", "method": {"name": "r²SCAN, with Bader's analysis of the density", "program": "our DFT code", "known_error": "In our tests on over 100 crystals, our DFT code's and VASP's mean charges of an element differed by 0.01 e in the median, and by about 0.3 e at most, in perchlorates, where our DFT code's match a calculation with all the electrons."}, "notes": ["A Bader charge is not an oxidation state: in a salt it's usually smaller, and in an alloy it also counts how the atoms share the space.", "Our own script averages the atoms' charges, and gives any maximum of the density on a bond between two like atoms of a non-metal or metalloid to those atoms.", "Electrons between the atoms, as in an electride, count as an atom's unless the density has a maximum there."], "structure": {"cell": {"a": 4.409, "c": 5.989}, "sites": [["Sc", "1a", 0, 0, 0], ["Mg", "1b", 0, 0, 0.5], ["Pd", "2d", "1/3", "2/3", 0.2622], ["Al", "2d", "1/3", "2/3", 0.7312]], "relaxed_in": "r²SCAN", "starting_structure": "a calculated one from the Alexandria database"}, "values": {"mean_charges_e": {"Sc": 1.55, "Mg": 1.58, "Pd": -2.61, "Al": 1.04}, "mean_basin_volumes_Å3": {"Sc": 11.4, "Mg": 5.6, "Pd": 30.0, "Al": 11.9}}, "ground_state": {"method": "r²SCAN", "program": "our DFT code", "energy_above_hull_meV_per_atom": 82, "magnetic_order": "none"}, "run_times": {"this_property": ["Our DFT code, r²SCAN single point with Bader charges (6 atoms, 972 k-points): 16 s on 4 vCPUs (AMD EPYC)."]}}